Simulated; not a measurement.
{"formula": "TlMgAsO4·6H2O", "space_group": "Pmn2_1", "property": "Raman spectrum", "method": {"name": "harmonic modes at Γ, from force constants by displacements in r²SCAN+rVV10, and Born charges and Raman tensors by perturbation theory in r²SCAN, with Placzek's formula for a powder's areas at 532 nm and 300 K, off resonance", "program": "The DFT code, with our own scripts for the modes, their symmetries and their areas", "known_error": "In our tests on 40 insulators, half of 110 measured Raman lines were met within 1.4%, and nine in ten within 7%; the line of largest area was the one that is measured strongest in 8 of 10 crystals (whose spectra we took from memory), and no efficiency was set against a measured one."}, "notes": ["Strongest means of largest area. Widths aren't calculated, and a narrow line may stand taller.", "A mode whose frequency is imaginary or zero has no Raman strength.", "Only a few kinds of bond are examined in naming a mode's motion, so it may also stretch others.", "A negative frequency is an imaginary one.", "The vibrations are calculated without spin–orbit coupling, which can shift them with such heavy atoms.", "Stability away from Γ wasn't calculated.", "The remaining notes are on the crystal's structure and ground state.", "The gap in r²SCAN+rVV10 is typically 20 to 30% too narrow, by our tests.", "With spin–orbit coupling a gap in r²SCAN+rVV10 is usually too narrow, so it needn't be nearer the real one than the gap without."], "caution": "Some of these results are doubtful; see the notes after them.", "values": {"lines_allowed_by_symmetry": 147, "strongest_line_cm-1": 3251, "strongest_line_percent_of_area": 19, "strongest_line_efficiency_1e-9_per_cm_per_sr": 81, "total_efficiency_1e-9_per_cm_per_sr": 430, "lines": [{"frequency_cm-1": -17, "symmetry": "A2", "area_percent_of_strongest": null, "kinetic_energy_and_motion": "O 54%, Tl 25%"}, {"frequency_cm-1": 27, "symmetry": "B1", "area_percent_of_strongest": null, "kinetic_energy_and_motion": "Tl 50%, O 37%"}, {"frequency_cm-1": 29, "symmetry": "A2", "area_percent_of_strongest": null, "kinetic_energy_and_motion": "Tl 72%, O 18%"}, {"frequency_cm-1": 31, "symmetry": "A1", "area_percent_of_strongest": null, "kinetic_energy_and_motion": "Tl 83%"}, {"frequency_cm-1": 34, "symmetry": "B2", "area_percent_of_strongest": null, "kinetic_energy_and_motion": "Tl 80%"}, {"frequency_cm-1": 47, "symmetry": "A1", "area_percent_of_strongest": null, "kinetic_energy_and_motion": "Tl 53%, O 29%"}, {"frequency_cm-1": 52, "symmetry": "B2", "area_percent_of_strongest": 18, "kinetic_energy_and_motion": "Tl 69%, O 17%"}, {"frequency_cm-1": 59, "symmetry": "A1", "area_percent_of_strongest": 4, "kinetic_energy_and_motion": "O 48%, As 24%, Tl 19%"}, {"frequency_cm-1": 78, "symmetry": "A2", "area_percent_of_strongest": 2, "kinetic_energy_and_motion": "O 83%; shifts H₂O groups"}, {"frequency_cm-1": 80, "symmetry": "B1", "area_percent_of_strongest": 6, "kinetic_energy_and_motion": "O 87%; shifts H₂O groups"}, {"frequency_cm-1": 87, "symmetry": "B2", "area_percent_of_strongest": 2, "kinetic_energy_and_motion": "O 53%, As 36%; shifts AsO₄ groups"}, {"frequency_cm-1": 97, "symmetry": "B1", "area_percent_of_strongest": "<1", "kinetic_energy_and_motion": "O 82%"}, {"frequency_cm-1": 102, "symmetry": "A1", "area_percent_of_strongest": 2, "kinetic_energy_and_motion": "O 91%; turns AsO₄ groups"}, {"frequency_cm-1": 109, "symmetry": "A2", "area_percent_of_strongest": 5, "kinetic_energy_and_motion": "O 88%; shifts H₂O groups"}, {"frequency_cm-1": 114, "symmetry": "B2", "area_percent_of_strongest": 11, "kinetic_energy_and_motion": "O 92%; shifts H₂O groups"}, {"frequency_cm-1": 126, "symmetry": "A1", "area_percent_of_strongest": 5, "kinetic_energy_and_motion": "O 71%, As 17%; shifts H₂O groups"}, {"frequency_cm-1": 128, "symmetry": "A2", "area_percent_of_strongest": "<1", "kinetic_energy_and_motion": "O 86%"}, {"frequency_cm-1": 134, "symmetry": "B1", "area_percent_of_strongest": "<1", "kinetic_energy_and_motion": "O 93%"}, {"frequency_cm-1": 145, "symmetry": "B2", "area_percent_of_strongest": "<1", "kinetic_energy_and_motion": "O 85%; shifts H₂O groups"}, {"frequency_cm-1": 145, "symmetry": "A1", "area_percent_of_strongest": 2, "kinetic_energy_and_motion": "O 66%, As 19%"}, {"frequency_cm-1": 151, "symmetry": "B1", "area_percent_of_strongest": "<1", "kinetic_energy_and_motion": "O 87%; shifts H₂O groups"}, {"frequency_cm-1": 161, "symmetry": "A1", "area_percent_of_strongest": 2, "kinetic_energy_and_motion": "O 67%, Mg 21%; shifts H₂O groups"}, {"frequency_cm-1": 161, "symmetry": "A2", "area_percent_of_strongest": "<1", "kinetic_energy_and_motion": "O 87%; shifts H₂O groups"}, {"frequency_cm-1": 168, "symmetry": "B2", "area_percent_of_strongest": "<1", "kinetic_energy_and_motion": "O 66%, Mg 22%"}, {"frequency_cm-1": 178, "symmetry": "A2", "area_percent_of_strongest": "<1", "kinetic_energy_and_motion": "O 90%; shifts H₂O groups"}, {"frequency_cm-1": 181, "symmetry": "B1", "area_percent_of_strongest": "<1", "kinetic_energy_and_motion": "O 91%; shifts H₂O groups"}, {"frequency_cm-1": 183, "symmetry": "B2", "area_percent_of_strongest": "<1", "kinetic_energy_and_motion": "O 51%, As 26%, Mg 19%"}, {"frequency_cm-1": 211, "symmetry": "B1", "area_percent_of_strongest": "<1", "kinetic_energy_and_motion": "O 72%, Mg 19%; shifts H₂O groups"}, {"frequency_cm-1": 212, "symmetry": "A2", "area_percent_of_strongest": "<1", "kinetic_energy_and_motion": "O 92%; shifts H₂O groups"}, {"frequency_cm-1": 222, "symmetry": "B1", "area_percent_of_strongest": "<1", "kinetic_energy_and_motion": "O 81%; shifts H₂O groups"}, {"frequency_cm-1": 223, "symmetry": "B2", "area_percent_of_strongest": "<1", "kinetic_energy_and_motion": "O 85%; shifts H₂O groups"}, {"frequency_cm-1": 230, "symmetry": "B2", "area_percent_of_strongest": "<1", "kinetic_energy_and_motion": "O 84%; shifts H₂O groups"}, {"frequency_cm-1": 230, "symmetry": "A1", "area_percent_of_strongest": 1, "kinetic_energy_and_motion": "O 69%, Mg 23%; shifts H₂O groups"}, {"frequency_cm-1": 231, "symmetry": "A1", "area_percent_of_strongest": "<1", "kinetic_energy_and_motion": "O 85%; shifts H₂O groups"}, {"frequency_cm-1": 243, "symmetry": "A2", "area_percent_of_strongest": "<1", "kinetic_energy_and_motion": "O 65%, Mg 23%"}, {"frequency_cm-1": 250, "symmetry": "A1", "area_percent_of_strongest": 3, "kinetic_energy_and_motion": "O 84%; shifts H₂O groups"}, {"frequency_cm-1": 252, "symmetry": "B2", "area_percent_of_strongest": "<1", "kinetic_energy_and_motion": "O 71%, Mg 22%; shifts H₂O groups"}, {"frequency_cm-1": 259, "symmetry": "A2", "area_percent_of_strongest": 1, "kinetic_energy_and_motion": "O 83%; shifts H₂O groups"}, {"frequency_cm-1": 272, "symmetry": "A1", "area_percent_of_strongest": "<1", "kinetic_energy_and_motion": "O 91%; shifts H₂O groups"}, {"frequency_cm-1": 274, "symmetry": "B2", "area_percent_of_strongest": "<1", "kinetic_energy_and_motion": "O 86%; shifts H₂O groups"}, {"frequency_cm-1": 281, "symmetry": "B1", "area_percent_of_strongest": "<1", "kinetic_energy_and_motion": "O 89%; shifts H₂O groups"}, {"frequency_cm-1": 296, "symmetry": "A1", "area_percent_of_strongest": 1, "kinetic_energy_and_motion": "O 87%; shifts H₂O groups"}, {"frequency_cm-1": 312, "symmetry": "B2", "area_percent_of_strongest": "<1", "kinetic_energy_and_motion": "O 88%; shifts H₂O groups"}, {"frequency_cm-1": 313, "symmetry": "B1", "area_percent_of_strongest": 2, "kinetic_energy_and_motion": "O 89%; shifts H₂O groups"}, {"frequency_cm-1": 315, "symmetry": "A2", "area_percent_of_strongest": 3, "kinetic_energy_and_motion": "O 82%; shifts H₂O groups"}, {"frequency_cm-1": 324, "symmetry": "B1", "area_percent_of_strongest": "<1", "kinetic_energy_and_motion": "O 81%"}, {"frequency_cm-1": 324, "symmetry": "B2", "area_percent_of_strongest": "<1", "kinetic_energy_and_motion": "O 81%; shifts H₂O groups"}, {"frequency_cm-1": 331, "symmetry": "A1", "area_percent_of_strongest": 3, "kinetic_energy_and_motion": "O 89%; shifts H₂O groups"}, {"frequency_cm-1": 357, "symmetry": "B2", "area_percent_of_strongest": 8, "kinetic_energy_and_motion": "O 84%"}, {"frequency_cm-1": 358, "symmetry": "A2", "area_percent_of_strongest": "<1", "kinetic_energy_and_motion": "O 94%; bends AsO₄ groups"}, {"frequency_cm-1": 364, "symmetry": "A1", "area_percent_of_strongest": 3, "kinetic_energy_and_motion": "O 65%, Mg 17%"}, {"frequency_cm-1": 375, "symmetry": "B2", "area_percent_of_strongest": 5, "kinetic_energy_and_motion": "O 80%; shifts H₂O groups"}, {"frequency_cm-1": 378, "symmetry": "A1", "area_percent_of_strongest": 6, "kinetic_energy_and_motion": "O 60%, Mg 18%, As 18%; bends AsO₄ groups"}, {"frequency_cm-1": 380, "symmetry": "A2", "area_percent_of_strongest": "<1", "kinetic_energy_and_motion": "O 89%"}, {"frequency_cm-1": 396, "symmetry": "B2", "area_percent_of_strongest": 3, "kinetic_energy_and_motion": "O 71%, As 19%; bends AsO₄ groups"}, {"frequency_cm-1": 397, "symmetry": "A1", "area_percent_of_strongest": 2, "kinetic_energy_and_motion": "O 77%; shifts H₂O groups"}, {"frequency_cm-1": 406, "symmetry": "B1", "area_percent_of_strongest": 4, "kinetic_energy_and_motion": "O 85%; bends AsO₄ groups"}, {"frequency_cm-1": 412, "symmetry": "B1", "area_percent_of_strongest": 4, "kinetic_energy_and_motion": "O 76%"}, {"frequency_cm-1": 421, "symmetry": "A1", "area_percent_of_strongest": 1, "kinetic_energy_and_motion": "O 78%; stretches Mg–O"}, {"frequency_cm-1": 423, "symmetry": "A2", "area_percent_of_strongest": 15, "kinetic_energy_and_motion": "O 76%; bends AsO₄ groups"}, {"frequency_cm-1": 424, "symmetry": "B2", "area_percent_of_strongest": 2, "kinetic_energy_and_motion": "O 56%, Mg 37%; stretches Mg–O"}, {"frequency_cm-1": 457, "symmetry": "A1", "area_percent_of_strongest": 3, "kinetic_energy_and_motion": "O 81%; stretches Mg–O"}, {"frequency_cm-1": 471, "symmetry": "B2", "area_percent_of_strongest": "<1", "kinetic_energy_and_motion": "O 83%"}, {"frequency_cm-1": 479, "symmetry": "A2", "area_percent_of_strongest": "<1", "kinetic_energy_and_motion": "O 58%, Mg 34%; stretches Mg–O"}, {"frequency_cm-1": 482, "symmetry": "A1", "area_percent_of_strongest": "<1", "kinetic_energy_and_motion": "O 67%, Mg 24%; stretches Mg–O"}, {"frequency_cm-1": 483, "symmetry": "B1", "area_percent_of_strongest": "<1", "kinetic_energy_and_motion": "O 63%, Mg 29%; stretches Mg–O"}, {"frequency_cm-1": 484, "symmetry": "B2", "area_percent_of_strongest": "<1", "kinetic_energy_and_motion": "O 69%, Mg 26%; stretches Mg–O"}, {"frequency_cm-1": 559, "symmetry": "B1", "area_percent_of_strongest": "<1", "kinetic_energy_and_motion": "H 96%; turns H₂O groups"}, {"frequency_cm-1": 562, "symmetry": "A2", "area_percent_of_strongest": "<1", "kinetic_energy_and_motion": "H 96%; turns H₂O groups"}, {"frequency_cm-1": 735, "symmetry": "A2", "area_percent_of_strongest": "<1", "kinetic_energy_and_motion": "H 96%; turns H₂O groups"}, {"frequency_cm-1": 741, "symmetry": "B1", "area_percent_of_strongest": "<1", "kinetic_energy_and_motion": "H 96%; turns H₂O groups"}, {"frequency_cm-1": 750, "symmetry": "B2", "area_percent_of_strongest": "<1", "kinetic_energy_and_motion": "H 90%; turns H₂O groups"}, {"frequency_cm-1": 751, "symmetry": "A1", "area_percent_of_strongest": 3, "kinetic_energy_and_motion": "H 44%, O 43%"}, {"frequency_cm-1": 757, "symmetry": "A1", "area_percent_of_strongest": 1, "kinetic_energy_and_motion": "H 89%; turns H₂O groups"}, {"frequency_cm-1": 757, "symmetry": "B2", "area_percent_of_strongest": 2, "kinetic_energy_and_motion": "O 53%, H 32%; stretches As–O antisymmetrically"}, {"frequency_cm-1": 775, "symmetry": "B1", "area_percent_of_strongest": "<1", "kinetic_energy_and_motion": "H 94%; turns H₂O groups"}, {"frequency_cm-1": 775, "symmetry": "A2", "area_percent_of_strongest": "<1", "kinetic_energy_and_motion": "H 94%; turns H₂O groups"}, {"frequency_cm-1": 782, "symmetry": "A1", "area_percent_of_strongest": "<1", "kinetic_energy_and_motion": "H 61%, O 33%; turns H₂O groups"}, {"frequency_cm-1": 786, "symmetry": "B1", "area_percent_of_strongest": 2, "kinetic_energy_and_motion": "O 60%, H 22%, As 18%; stretches As–O antisymmetrically"}, {"frequency_cm-1": 789, "symmetry": "A2", "area_percent_of_strongest": 7, "kinetic_energy_and_motion": "O 61%, H 21%, As 18%; stretches As–O antisymmetrically"}, {"frequency_cm-1": 797, "symmetry": "B2", "area_percent_of_strongest": 2, "kinetic_energy_and_motion": "H 58%, O 33%; turns H₂O groups"}, {"frequency_cm-1": 798, "symmetry": "A1", "area_percent_of_strongest": 7, "kinetic_energy_and_motion": "O 71%, As 18%; stretches As–O antisymmetrically"}, {"frequency_cm-1": 809, "symmetry": "B2", "area_percent_of_strongest": 10, "kinetic_energy_and_motion": "O 77%, H 20%; stretches As–O"}, {"frequency_cm-1": 813, "symmetry": "A1", "area_percent_of_strongest": 29, "kinetic_energy_and_motion": "O 77%, H 19%; stretches As–O"}, {"frequency_cm-1": 816, "symmetry": "A2", "area_percent_of_strongest": 1, "kinetic_energy_and_motion": "H 94%; turns H₂O groups"}, {"frequency_cm-1": 817, "symmetry": "B1", "area_percent_of_strongest": 5, "kinetic_energy_and_motion": "H 88%; turns H₂O groups"}, {"frequency_cm-1": 822, "symmetry": "B2", "area_percent_of_strongest": "<1", "kinetic_energy_and_motion": "O 55%, H 35%; stretches As–O antisymmetrically"}, {"frequency_cm-1": 831, "symmetry": "B1", "area_percent_of_strongest": 1, "kinetic_energy_and_motion": "H 97%; turns H₂O groups"}, {"frequency_cm-1": 838, "symmetry": "A2", "area_percent_of_strongest": "<1", "kinetic_energy_and_motion": "H 97%; turns H₂O groups"}, {"frequency_cm-1": 842, "symmetry": "A1", "area_percent_of_strongest": 14, "kinetic_energy_and_motion": "H 78%, O 22%; turns H₂O groups"}, {"frequency_cm-1": 845, "symmetry": "B2", "area_percent_of_strongest": 1, "kinetic_energy_and_motion": "H 75%, O 22%; turns H₂O groups"}, {"frequency_cm-1": 850, "symmetry": "A2", "area_percent_of_strongest": "<1", "kinetic_energy_and_motion": "H 92%; turns H₂O groups"}, {"frequency_cm-1": 852, "symmetry": "B1", "area_percent_of_strongest": "<1", "kinetic_energy_and_motion": "H 96%; turns H₂O groups"}, {"frequency_cm-1": 876, "symmetry": "A1", "area_percent_of_strongest": "<1", "kinetic_energy_and_motion": "H 89%; turns H₂O groups"}, {"frequency_cm-1": 889, "symmetry": "B2", "area_percent_of_strongest": "<1", "kinetic_energy_and_motion": "H 88%; turns H₂O groups"}, {"frequency_cm-1": 914, "symmetry": "B1", "area_percent_of_strongest": 2, "kinetic_energy_and_motion": "H 97%; turns H₂O groups"}, {"frequency_cm-1": 917, "symmetry": "A2", "area_percent_of_strongest": "<1", "kinetic_energy_and_motion": "H 97%; turns H₂O groups"}, {"frequency_cm-1": 936, "symmetry": "A2", "area_percent_of_strongest": "<1", "kinetic_energy_and_motion": "H 93%; turns H₂O groups"}, {"frequency_cm-1": 943, "symmetry": "B1", "area_percent_of_strongest": 1, "kinetic_energy_and_motion": "H 95%; turns H₂O groups"}, {"frequency_cm-1": 958, "symmetry": "A1", "area_percent_of_strongest": "<1", "kinetic_energy_and_motion": "H 92%; turns H₂O groups"}, {"frequency_cm-1": 965, "symmetry": "B1", "area_percent_of_strongest": "<1", "kinetic_energy_and_motion": "H 93%; turns H₂O groups"}, {"frequency_cm-1": 966, "symmetry": "A2", "area_percent_of_strongest": "<1", "kinetic_energy_and_motion": "H 91%; turns H₂O groups"}, {"frequency_cm-1": 967, "symmetry": "A1", "area_percent_of_strongest": 1, "kinetic_energy_and_motion": "H 95%; turns H₂O groups"}, {"frequency_cm-1": 969, "symmetry": "B2", "area_percent_of_strongest": "<1", "kinetic_energy_and_motion": "H 88%; turns H₂O groups"}, {"frequency_cm-1": 973, "symmetry": "B2", "area_percent_of_strongest": "<1", "kinetic_energy_and_motion": "H 94%; turns H₂O groups"}, {"frequency_cm-1": 981, "symmetry": "B1", "area_percent_of_strongest": "<1", "kinetic_energy_and_motion": "H 96%; turns H₂O groups"}, {"frequency_cm-1": 984, "symmetry": "A2", "area_percent_of_strongest": "<1", "kinetic_energy_and_motion": "H 98%; turns H₂O groups"}, {"frequency_cm-1": 990, "symmetry": "B2", "area_percent_of_strongest": 1, "kinetic_energy_and_motion": "H 96%; turns H₂O groups"}, {"frequency_cm-1": 996, "symmetry": "A1", "area_percent_of_strongest": "<1", "kinetic_energy_and_motion": "H 95%; turns H₂O groups"}, {"frequency_cm-1": 1014, "symmetry": "A1", "area_percent_of_strongest": 3, "kinetic_energy_and_motion": "H 94%; turns H₂O groups"}, {"frequency_cm-1": 1026, "symmetry": "B2", "area_percent_of_strongest": "<1", "kinetic_energy_and_motion": "H 90%; turns H₂O groups"}, {"frequency_cm-1": 1673, "symmetry": "B1", "area_percent_of_strongest": "<1", "kinetic_energy_and_motion": "H 94%; bends H₂O groups"}, {"frequency_cm-1": 1677, "symmetry": "A1", "area_percent_of_strongest": "<1", "kinetic_energy_and_motion": "H 94%; bends H₂O groups"}, {"frequency_cm-1": 1679, "symmetry": "B2", "area_percent_of_strongest": "<1", "kinetic_energy_and_motion": "H 94%; bends H₂O groups"}, {"frequency_cm-1": 1681, "symmetry": "A2", "area_percent_of_strongest": "<1", "kinetic_energy_and_motion": "H 94%; bends H₂O groups"}, {"frequency_cm-1": 1690, "symmetry": "A2", "area_percent_of_strongest": "<1", "kinetic_energy_and_motion": "H 94%; bends H₂O groups"}, {"frequency_cm-1": 1693, "symmetry": "B2", "area_percent_of_strongest": "<1", "kinetic_energy_and_motion": "H 94%; bends H₂O groups"}, {"frequency_cm-1": 1699, "symmetry": "B1", "area_percent_of_strongest": "<1", "kinetic_energy_and_motion": "H 94%; bends H₂O groups"}, {"frequency_cm-1": 1700, "symmetry": "A1", "area_percent_of_strongest": 1, "kinetic_energy_and_motion": "H 94%; bends H₂O groups"}, {"frequency_cm-1": 1714, "symmetry": "B2", "area_percent_of_strongest": "<1", "kinetic_energy_and_motion": "H 94%; bends H₂O groups"}, {"frequency_cm-1": 1714, "symmetry": "A1", "area_percent_of_strongest": 1, "kinetic_energy_and_motion": "H 94%; bends H₂O groups"}, {"frequency_cm-1": 1731, "symmetry": "A1", "area_percent_of_strongest": 1, "kinetic_energy_and_motion": "H 94%; bends H₂O groups"}, {"frequency_cm-1": 1738, "symmetry": "B2", "area_percent_of_strongest": "<1", "kinetic_energy_and_motion": "H 94%; bends H₂O groups"}, {"frequency_cm-1": 2918, "symmetry": "A2", "area_percent_of_strongest": 25, "kinetic_energy_and_motion": "H 92%; stretches O–H"}, {"frequency_cm-1": 2919, "symmetry": "B1", "area_percent_of_strongest": "<1", "kinetic_energy_and_motion": "H 92%; stretches O–H"}, {"frequency_cm-1": 2950, "symmetry": "A2", "area_percent_of_strongest": 19, "kinetic_energy_and_motion": "H 91%; stretches O–H antisymmetrically"}, {"frequency_cm-1": 2951, "symmetry": "B1", "area_percent_of_strongest": "<1", "kinetic_energy_and_motion": "H 91%; stretches O–H antisymmetrically"}, {"frequency_cm-1": 2976, "symmetry": "A1", "area_percent_of_strongest": 10, "kinetic_energy_and_motion": "H 92%; stretches O–H"}, {"frequency_cm-1": 2977, "symmetry": "B1", "area_percent_of_strongest": 14, "kinetic_energy_and_motion": "H 93%; stretches O–H"}, {"frequency_cm-1": 2991, "symmetry": "A2", "area_percent_of_strongest": "<1", "kinetic_energy_and_motion": "H 93%; stretches O–H"}, {"frequency_cm-1": 2991, "symmetry": "B2", "area_percent_of_strongest": 11, "kinetic_energy_and_motion": "H 92%; stretches O–H"}, {"frequency_cm-1": 3019, "symmetry": "A1", "area_percent_of_strongest": 12, "kinetic_energy_and_motion": "H 94%; stretches O–H"}, {"frequency_cm-1": 3030, "symmetry": "B2", "area_percent_of_strongest": 7, "kinetic_energy_and_motion": "H 94%; stretches O–H"}, {"frequency_cm-1": 3041, "symmetry": "A1", "area_percent_of_strongest": 7, "kinetic_energy_and_motion": "H 94%; stretches O–H"}, {"frequency_cm-1": 3075, "symmetry": "B2", "area_percent_of_strongest": 11, "kinetic_energy_and_motion": "H 94%; stretches O–H"}, {"frequency_cm-1": 3079, "symmetry": "A2", "area_percent_of_strongest": "<1", "kinetic_energy_and_motion": "H 95%; stretches O–H"}, {"frequency_cm-1": 3095, "symmetry": "B1", "area_percent_of_strongest": 1, "kinetic_energy_and_motion": "H 95%; stretches O–H"}, {"frequency_cm-1": 3101, "symmetry": "A1", "area_percent_of_strongest": 11, "kinetic_energy_and_motion": "H 95%; stretches O–H symmetrically"}, {"frequency_cm-1": 3113, "symmetry": "B2", "area_percent_of_strongest": 2, "kinetic_energy_and_motion": "H 94%; stretches O–H"}, {"frequency_cm-1": 3113, "symmetry": "A1", "area_percent_of_strongest": 9, "kinetic_energy_and_motion": "H 93%; stretches O–H"}, {"frequency_cm-1": 3151, "symmetry": "B2", "area_percent_of_strongest": "<1", "kinetic_energy_and_motion": "H 95%; stretches O–H"}, {"frequency_cm-1": 3165, "symmetry": "B1", "area_percent_of_strongest": 1, "kinetic_energy_and_motion": "H 94%; stretches O–H"}, {"frequency_cm-1": 3172, "symmetry": "A2", "area_percent_of_strongest": 7, "kinetic_energy_and_motion": "H 94%; stretches O–H"}, {"frequency_cm-1": 3251, "symmetry": "A1", "area_percent_of_strongest": 100, "kinetic_energy_and_motion": "H 96%; stretches O–H symmetrically"}, {"frequency_cm-1": 3259, "symmetry": "B2", "area_percent_of_strongest": 21, "kinetic_energy_and_motion": "H 95%; stretches O–H"}, {"frequency_cm-1": 3525, "symmetry": "A1", "area_percent_of_strongest": 8, "kinetic_energy_and_motion": "H 94%; stretches O–H"}, {"frequency_cm-1": 3528, "symmetry": "B2", "area_percent_of_strongest": 4, "kinetic_energy_and_motion": "H 94%; stretches O–H"}], "optical_modes_by_where_symmetry_allows_them": {"Raman": "33A2", "Raman and infrared": "41A1 + 32B1 + 41B2"}, "mean_electronic_permittivity": 2.63}, "structure": {"cell": {"a": 6.921, "b": 6.157, "c": 11.236}, "sites": [["Tl", "2a", 0, 0.1324, -0.0014], ["Mg", "2a", 0, 0.1169, 0.6564], ["H", "2a", 0, 0.6674, 0.6252], ["H", "2a", 0, 0.7771, 0.4967], ["H", "4b", 0.1148, 0.4952, 0.7736], ["H", "4b", 0.1774, 0.6901, 0.0835], ["H", "4b", 0.1799, 0.8934, 0.3052], ["H", "4b", 0.204, 0.2812, 0.465], ["H", "4b", 0.2417, 0.8669, 0.7891], ["As", "2a", 0, 0.5115, 0.2854], ["O", "2a", 0, 0.4312, 0.7324], ["O", "2a", 0, 0.5431, 0.1366], ["O", "2a", 0, 0.7589, 0.3524], ["O", "2a", 0, 0.8068, 0.5839], ["O", "4b", 0.2013, 0.3791, 0.33], ["O", "4b", 0.2042, 0.0216, 0.7792], ["O", "4b", 0.2234, 0.2149, 0.5449]], "relaxed_in": "r²SCAN+rVV10", "starting_structure": "a calculated one from the Materials Project"}, "ground_state": {"method": "r²SCAN+rVV10", "program": "dft", "energy_above_hull_meV_per_atom": 0, "magnetic_order": "none"}, "notes_on_the_results": {"notes": ["Its lines under 50 cm⁻¹ aren't counted among the strongest, in the shares or in the efficiencies. They lie close to the laser's own line, and their areas go nearly as the inverse square of an unsure frequency. As calculated, and in percent of the strongest line above 50 cm⁻¹, those areas are 6 at 27, under 1 at 29, 2 at 31, 1 at 34 and 12 at 47 cm⁻¹.", "In the vibration at 3251 cm⁻¹, with the largest move of an atom taken as 0.1 Å, the first-order changes of length include +0.01 to +0.11 Å for O–H (0.98 to 1.00 Å long, and changing most at 0.99).", "For the three strongest lines above 50 cm⁻¹, the sites with at least 15% of the kinetic energy are: H7 (37%) and H6 (25%) in the A1 line at 3251 cm⁻¹; O2 (45%) and O5 (27%) in the A1 line at 813 cm⁻¹; H5 (82%) in the A2 line at 2918 cm⁻¹. An element's sites are numbered in the structure's order.", "The lowest frequency is too near zero to tell whether the crystal would distort, since for such a vibration a real one under 32 cm⁻¹ can't be told from an imaginary one.", "The polar mode at 27 cm⁻¹ is so soft that a small error in the forces would move it far.", "Polar modes are given at their transverse frequencies, with only the Raman area that is scattered within about 15 cm⁻¹ of those. Their longitudinal and oblique waves scatter at other frequencies, up to 3539 cm⁻¹, and are left out of the lines, the total and the shares."]}, "run_times": {"this_property": ["r²SCAN+rVV10 finite-difference Γ-point phonons with their ground state (50 atoms, 24 k-points): 17 min on 16 vCPUs (Intel Xeon).", "r²SCAN DFPT permittivity and Born charges with their ground state (50 atoms, 24 k-points, further k-points of its own for the field's response): 22 s on 16 vCPUs (AMD EPYC).", "r²SCAN DFPT Raman tensors and χ⁽²⁾ with their ground state (50 atoms, 18 k-points, further k-points of its own for the field's response): 1.9 min on 16 vCPUs (AMD EPYC).", "Together these used 5.2 vCPU-hours."]}}